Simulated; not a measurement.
{"formula": "CeO2", "space_group": "Fm-3m", "property": "relaxed structure and ground state", "method": {"name": "PBEsol", "program": "VASP 6.6.1", "in_general": "The crystal is relaxed with density functional theory in VASP, a plane-wave PAW code, using PBEsol, a GGA functional, with spin. DFT starts from a learned potential's guess (PET-MAD or PET-OMat) where that lies near the starting structure, and from the starting structure too where the guess goes far. A few collinear magnetic orders are tried wherever a moment survives, and the relaxation keeps the starting symmetry unless such an order lowers it. All this is at 0 K, for perfectly ordered crystals, without zero-point energy, spin–orbit coupling, a Hubbard U or long-range dispersion forces. VASP gives the energies, forces and stresses, and our own optimiser moves the atoms and the cell, with the stress corrected for the finite cutoff."}, "values": {"volume_Å3_per_atom": 13.13, "density_g_per_cm3": 7.26, "formation_energy_eV_per_atom": -3.507, "band_gap_eV": 1.96, "least_direct_gap_eV": 2.05, "magnetic_order": "none"}, "structure": {"cell": {"a": 5.401}, "sites": [["Ce", "4a", 0, 0, 0], ["O", "8c", 0.25, 0.25, 0.25]], "relaxed_in": "PBEsol", "starting_structure": "a measured one from the Crystallography Open Database", "before_relaxation": {"space_group": "Fm-3m", "cell": {"a": 5.41}, "sites": [["Ce", "4a", 0, 0, 0], ["O", "8c", 0.25, 0.25, 0.25]]}}, "measured": ["Measured at 295 K: a = 5.410 Å (Artini et al., Inorganic Chemistry, 2015; COD 4343161). The relaxed volume is 0.5% smaller."], "notes_on_the_results": {"notes": ["Relaxed CeO₂: space group Fm-3m, 3 atoms in the primitive cell, 13.13 Å³ per atom, 7.26 g/cm³", "Neighbours: Ce has 8 O at 2.34 Å [CeO₈ cube]. O has 4 Ce at 2.34 Å. The shortest Ce–Ce distance is 3.82 Å.", "Formation energy: −3.507 eV per atom, from fcc Ce (space group Fm-3m) and O₂ molecules.", "Magnetism: no moments survive from a start with parallel spins.", "Band gap (PBEsol): 1.96 eV, indirect, from a point near k = (0.53, 0.53, 0) to L. The least direct gap is 2.05 eV, at a point near k = (0.55, 0.55, 0). Here k is in the reciprocal axes of the conventional cell."]}, "run_times": {"this_calculation": ["VASP, PBEsol single point, 2 runs (3 atoms): 8 s (8×8×8 k-mesh) and 10 s (5×5×5 k-mesh, spin-polarised, light settings) on 16 vCPUs (Intel Xeon).", "The learned potential PET-OMat, finite-difference Hessian to precondition DFT's relaxation (3 atoms): 11 s on 4 vCPUs (AMD EPYC).", "VASP, PBEsol relaxation (3 atoms, 5×5×5 k-mesh, 3 steps): 13 s on 16 vCPUs (AMD EPYC).", "VASP, PBEsol single point with band energies (3 atoms, 6×6×6 k-mesh, bands at 91 k-points): 15 s on 16 vCPUs (AMD EPYC).", "Together these used 13 vCPU-minutes."]}}